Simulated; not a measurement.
{"fragment": "CNH2", "formula": "CH2N", "face": "Ru(10-11)", "about": "Part of a network of reactions for the thermal atomic layer deposition of Ru on itself. The slab was cut from the crystal at rev-vdW-DF2's lattice (a = 2.711, c = 4.276 Å), and is 6.5 Å thick, with its lowest 50% of atoms held. In rev-vdW-DF2 its surface energy is 10% above that of the lowest face that was tried, (0001). In rev-vdW-DF2's tests of this slab with Cl, CO and an adatom, a finer k-mesh than the energies' moved an energy of adsorption by up to 0.02 eV (1.0%), a wider cell (where the site was the same) by 0.008 eV (0.4%), and more held layers by 0.09 eV (4.8%), where the percentages are of those energies' mean size.", "method": "Plane-wave PAW DFT. rev-vdW-DF2 made the structures and vibrations, from starts that learned potentials proposed, and r²SCAN+rVV10, optB88-vdW and RPBE are single points on those structures. optB88-vdW is close kin to rev-vdW-DF2, so their agreement shows little, and RPBE has no dispersion, so it binds large fragments too weakly. A star marks what is adsorbed. Each fragment is alone in its cell on a clean face, where a film that grows is crowded and rough. Energies are electronic, with no zero-point energy unless they say so. The slab is Ru56, with its lowest 28 atoms held, in a cell of 0.93 nm² by 22.5 Å, with a dipole correction. Its k-mesh is 2×2 shifted for structures and 3×3 for energies, which are extrapolated from a Gaussian smearing of 0.2 eV. Each energy had a search for lower electronic states. rev-vdW-DF2's also tested for a magnet, and the other methods have spin only where it found one. Free molecules and solids were relaxed in rev-vdW-DF2 too, in cells and meshes of their own, and each method has one cutoff for them and the slab. Atoms count as bonded within 1.22 times the sum of their covalent radii plus 0.1 Å, and hollows of different stacking aren't told apart. Wavenumbers are with the slab held still, so by the reduced mass the stretch of a bond to one of its atoms is too low, by up to about half where that atom is much the lighter.", "search": "The learned potential PET-MAD relaxed 40 starts, which were made by docking it at random sites. It then tried 16 changes to the lowest. Another learned potential relaxed 96 more starts. DFT relaxed 5 of the proposed structures.", "known_errors": ["Against 9 binding energies of H, O and small molecules on Ru, Rh and Ir, derived from measurements, the mean absolute error was 0.33 eV (29% of the mean size) in rev-vdW-DF2, 0.49 (43%) in r²SCAN+rVV10, 0.33 (29%) in optB88-vdW and 0.29 (25%) in RPBE. In rev-vdW-DF2, all of them were too strong. RPBE's error is mostly that of NH₃ and two alkanes, which it binds too weakly or not at all. In rev-vdW-DF2, 7 differences between them of over 0.2 eV (0.61 on average) were 25% off, and 100% had the right sign. So rev-vdW-DF2 missed our pass mark (0.2 eV and 25%, with differences under 50% off and 85% right in sign). Trends between faces are barely tested. No measured case had a halogen, a precursor or a large ligand, or was on Mo or a compound.", "A random 75 early fragments were searched again, about three times as hard and from another seed. In rev-vdW-DF2 that found a state over 0.1 eV lower (3% of a mean formation energy) in 6 of them, by at most 0.8 eV. The larger ones among them had had about 50 to 65 starts on PET-MAD, where later ones have 112."], "formation_energy_eV": {"reaction": "CH4(g) + NH3(g) → CNH2* + 2.5 H2(g)", "rev-vdW-DF2": 0.24, "r²SCAN+rVV10": 0.31, "optB88-vdW": 0.35, "RPBE": 1.09, "range": "0.85 eV, 171% of their mean size (0.11 eV without RPBE)", "signs": "agree"}, "in_rev-vdW-DF2": {"bonded": "C to 4 Ru; N to 1 Ru", "bonds_to_the_slab_Å": {"C1–Ru(s)": [2.06, 2.11, 2.17, 2.19], "N2–Ru(s)": [2.37]}, "own_bonds_Å": {"C1–N2": 1.42, "N2–H3": 1.02, "N2–H4": 1.02}, "bader_charge_e": -0.45, "bader_charges_e": {"C1": -0.19, "N2": -1.05, "H3": 0.39, "H4": 0.4}, "work_function_eV": {"clean": 5.2, "with_it": 4.44}, "d_band_centre_of_the_bonded_atoms_when_clean_eV": -1.38, "largest_move_of_a_slab_atom_Å": 0.08, "wavenumbers_cm-1": "133 194 318 382 495 516 671 1069 1084 1546 3338 3449", "poses_and_their_eV_above_it_on_the_structures_mesh": [["C to 4 Ru; N to 1 Ru", 0.0], ["C to 4 Ru; N to 1 Ru", 0.11], ["C to 3 Ru", 0.29]], "structure_Å": "C1 0.00 0.00 0.85; N2 -0.40 -0.58 2.09; H3 -1.01 -0.03 2.70; H4 0.28 -1.16 2.58; Ru(s) 1.33 1.34 -0.21; Ru(s) 1.35 -1.31 -0.26; Ru(s) -1.33 1.41 0.02; Ru(s) -1.31 -1.38 0.05"}, "run_times": ["a search for a fragment's poses with the learned potential PET-MAD (60 atoms): 174 s on 16 vCPUs (Intel Xeon).", "relaxations with a learned potential, and not DFT (60 atoms): 15 s on one shared H100.", "rev-vdW-DF2 relaxation of a slab, 6 runs (56 to 60 atoms): 27 to 162 s each on 16 vCPUs (AMD EPYC, Intel Xeon).", "rev-vdW-DF2 single point on a slab, with a search for lower electronic states, 3 runs (56 to 60 atoms): 19 to 281 s each on 16 vCPUs (AMD EPYC, Intel Xeon).", "r²SCAN+rVV10 single point on a slab, with a search for lower electronic states, 2 runs (56 to 60 atoms): 109 to 134 s each on 16 vCPUs (AMD EPYC).", "optB88-vdW single point on a slab, with a search for lower electronic states, 2 runs (56 to 60 atoms): 45 to 104 s each on 16 vCPUs (AMD EPYC).", "RPBE single point on a slab, with a search for lower electronic states, 2 runs (56 to 60 atoms): 48 to 65 s each on 16 vCPUs (Intel Xeon).", "rev-vdW-DF2 force constants of an adsorbate by finite differences in the DFT code (60 atoms): 693 s on 16 vCPUs (Intel Xeon)."]}